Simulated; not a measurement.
{"title": "On CdF₂(111), one Cd atom takes 1 NMe₂ in exchange for the surface's halide", "sort": "ligand exchange", "process": "A model of a step in thermal atomic layer etching. Materials and reagents are varied systematically, so this pair needn't be a known or workable etch.", "surface": "CdF₂(111). The reacting atom is one of the top Cd atoms, chosen for its low coordination. It starts with 7 F as neighbours, of which no F is terminal.", "notation": "Each energy is that of its equation's right side less the left, so it's negative where energy is released. What isn't in square brackets is a gas. NMe₂ is dimethylamide.", "series": [{"series": "On fluorides and fluorinated surfaces, a metal atom takes 1 NMe₂ in exchange for the surface's halide", "what_changes": "the surface", "here": "CdF₂(111)"}, {"series": "On the (111) face of a fluorite difluoride, a metal atom takes 1 NMe₂ in exchange for the surface's halide", "what_changes": "the compound", "here": "CdF₂"}, {"series": "On CdF₂(111), one Cd atom takes 1 of an anionic ligand in exchange for the surface's halide", "what_changes": "the ligand", "here": "NMe₂"}, {"series": "On CdF₂(111), one Cd atom takes one NMe₂ after another", "what_changes": "their number", "here": 1}], "method": {"slab": "The slab was cut from the crystal, at r²SCAN+rVV10's lattice, as a stoichiometric and nonpolar one whose ending the learned potential PET-MAD chose. Both its sides were relaxed in r²SCAN+rVV10 before its lowest atoms were held. For this record DFT relaxed all but the 24 held atoms of the slab's 108 (Cd₃₆F₇₂), in a periodic cell of 13.14 by 13.14 Å at 60° (1.50 nm²) that is 27.5 Å high.", "dft": "Plane-wave PAW DFT in our DFT code, with a cutoff of 570 eV (around which the plane waves fade out), the Γ point alone, Gaussian smearing of 0.02 eV and a dipole correction. Each gas is one molecule in a box, at the same cutoff. Structures were converged on r²SCAN+rVV10's own forces, to 0.03 eV/Å unless a doubt says otherwise, by our optimiser, in which a learned potential only chooses the next point. Each energy is then a single point with a search for lower electronic states, magnetic ones included. The values in HSE06-D3(BJ), rev-vdW-DF2, RPBE and ωB97M-V are such single points on r²SCAN+rVV10's structures, and not those methods' own minima or saddles. RPBE has no dispersion term, so can put a state that dispersion binds, as it does a large adsorbed molecule, far too high.", "search": "Each changed surface was searched with the potential PET-MAD-S 1.6, learned from r²SCAN without spin, with D3(BJ) added, in 144 to 480 relaxations from random starts, short hot dynamics, ligands placed anew and hops of anions. Only forms in which every ligand is whole and bonded to the reacting atom, and no other metal atom has moved by over 1.6 Å, were counted. Those counts include a deeper search, from new starts and with more moves of anions, for the surface without its Cd atom and 2 F. The vacancy was also searched without the limit on moves, which gained 0.1 eV at most. Molecules' shapes and spins were searched with the learned potential OrbMol-v2. DFT relaxed the lowest one or few of each, and its own lowest is given. A lower form may exist.", "crystal": "The bulk crystal is CdF₂ in the space group Fm-3m, relaxed in r²SCAN+rVV10, with a 7×7×7 mesh of k-points."}, "known_errors": ["This sort missed our check against the temperatures at which chlorosilanes and TiCl₄ begin to etch fluoride powders, which tests only an order. Over 17 cases, the energy of an atom's whole removal from one flat face in r²SCAN+rVV10 put 28 of 38 like pairs (74%) in the measured order, where the mark was 75% and chance gives 50%. Those cases rest on seven slabs, and no other ligand or sort of surface was tested.", "A search with twice the effort and another seed led DFT to a form of one of the changed surfaces over 0.1 eV lower in 11 of 46 repeated cases (by up to 1.33 eV). Those repeats were made without any deeper search. On halides, slabs with 1.5 to 2.1 times the atoms changed 12 cases' energies by 0.076 eV on average (2.1% of their mean size), and by at most 0.22. VASP, on the same structures and where it found the same total moments, changed 26 cases' energies by 0.035 eV on average (1.3% of their mean size), and by at most 0.18. A finer k-mesh changed 24 cases' energies by 0.007 eV on average (0.2% of their mean size), and by at most 0.08.", "With two or more ligands on the atom, one search alone can miss a far lower form. ", "Molecules and crystals passed our check of the changes between like cases, against measured or tabulated enthalpies, which include the vibrations that these energies lack. r²SCAN+rVV10's mean errors, with their shares of the enthalpies' mean size, were 0.17 eV (5%) for 19 sublimations of halides, 0.10 eV (9%) for 13 gaseous dimers and adducts, 0.31 eV (33%) for 9 gas reactions that each exchange two to four F for Cl (half of it from InF₃ alone) and 0.33 eV (35%) for 4 reactions that form gaseous acetylacetonates. In the first two groups its values mostly lie above the enthalpies. On r²SCAN+rVV10's structures the four shares were 4, 8, 50 and 52% in HSE06-D3(BJ); 11, 10, 39 and 46% in rev-vdW-DF2; 43, 42, 41 and 53% in RPBE; 4, 5, 35 and 24% in ωB97M-V.", "Energies are electronic ones, extrapolated to no smearing, with no zero-point, thermal or entropy terms and no spin–orbit coupling. They hold for this slab and coverage, and the slab's size wasn't varied for this case.", "These are differences between minima. No barrier was calculated, nor any decomposition of the ligands, and each gas is the one written molecule, though some would condense or form larger ones."], "values": [{"quantity": "energy to take up the last ligand from its acid", "definition": "[the starting surface] + HNMe₂ → [the surface with 1 NMe₂ on its Cd atom and 1 F fewer] + HF", "eV": {"r²SCAN+rVV10": 0.99, "HSE06-D3(BJ)": 0.9, "rev-vdW-DF2": 0.87, "RPBE": 1.46, "ωB97M-V": 1.04}, "agreement": "The 4 methods with dispersion agree on the sign, and span 0.17 eV, or 17% of r²SCAN+rVV10's value. RPBE, without dispersion, has the same sign as r²SCAN+rVV10."}, {"quantity": "energy for the atom to leave with its ligands", "definition": "[the surface with 1 NMe₂ on its Cd atom and 1 F fewer] → [the surface without its Cd atom and 2 F] + CdF(NMe₂)", "eV": {"r²SCAN+rVV10": 4.38, "HSE06-D3(BJ)": 3.86, "rev-vdW-DF2": 3.42, "RPBE": 1.59, "ωB97M-V": 4.3}, "agreement": "The 4 methods with dispersion agree on the sign, and span 0.96 eV, or 22% of r²SCAN+rVV10's value. RPBE, without dispersion, has the same sign as r²SCAN+rVV10."}, {"quantity": "energy for the atom to leave as its plain halide", "definition": "[the starting surface] → [the surface without its Cd atom and 2 F] + CdF₂", "eV": {"r²SCAN+rVV10": 4.79, "HSE06-D3(BJ)": 4.23, "rev-vdW-DF2": 3.79, "RPBE": 2.42, "ωB97M-V": 4.73}, "agreement": "The 4 methods with dispersion agree on the sign, and span 1.00 eV, or 21% of r²SCAN+rVV10's value. RPBE, without dispersion, has the same sign as r²SCAN+rVV10."}, {"quantity": "energy of the whole removal from this site", "definition": "[the starting surface] + HNMe₂ → [the surface without its Cd atom and 2 F] + CdF(NMe₂) + HF", "eV": {"r²SCAN+rVV10": 5.37, "HSE06-D3(BJ)": 4.76, "rev-vdW-DF2": 4.29, "RPBE": 3.05, "ωB97M-V": 5.35}, "agreement": "The 4 methods with dispersion agree on the sign, and span 1.08 eV, or 20% of r²SCAN+rVV10's value. RPBE, without dispersion, has the same sign as r²SCAN+rVV10."}, {"quantity": "energy of the whole removal from the bulk crystal", "definition": "[one Cd atom's share of the bulk crystal] + HNMe₂ → CdF(NMe₂) + HF", "eV": {"r²SCAN+rVV10": 3.89, "HSE06-D3(BJ)": 3.49, "rev-vdW-DF2": 3.04, "RPBE": 2.14, "ωB97M-V": 3.83}, "agreement": "The 4 methods with dispersion agree on the sign, and span 0.85 eV, or 22% of r²SCAN+rVV10's value. RPBE, without dispersion, has the same sign as r²SCAN+rVV10."}, {"quantity": "energy to take up the last ligand from another reagent", "definition": "[the starting surface] + Ga(NMe₂)₃ → [the surface with 1 NMe₂ on its Cd atom and 1 F fewer] + GaF(NMe₂)₂", "eV": {"r²SCAN+rVV10": 0.25, "HSE06-D3(BJ)": 0.21, "rev-vdW-DF2": 0.17, "RPBE": 0.55, "ωB97M-V": 0.35}, "agreement": "The 4 methods with dispersion agree on the sign, and span 0.18 eV, or 72% of r²SCAN+rVV10's value. RPBE, without dispersion, has the same sign as r²SCAN+rVV10."}, {"quantity": "energy of the whole removal from this site by that reagent", "definition": "[the starting surface] + Ga(NMe₂)₃ → [the surface without its Cd atom and 2 F] + CdF(NMe₂) + GaF(NMe₂)₂", "eV": {"r²SCAN+rVV10": 4.63, "HSE06-D3(BJ)": 4.08, "rev-vdW-DF2": 3.6, "RPBE": 2.14, "ωB97M-V": 4.65}, "agreement": "The 4 methods with dispersion agree on the sign, and span 1.05 eV, or 23% of r²SCAN+rVV10's value. RPBE, without dispersion, has the same sign as r²SCAN+rVV10."}], "notes": ["In the search for the surface with 1 NMe₂ on its Cd atom and 1 F fewer, the learned potential met a form 1.32 eV below its own lowest, in which a ligand broke up or bonded to another atom than a metal's, and which DFT didn't calculate. That form was passed over, so the state may be metastable."], "states": {"about": "All of these are r²SCAN+rVV10's, unless a key names another method. An atom's number is its place in the cell, and a bonded neighbour is any atom within about 1.3 times the sum of the covalent radii. A slab's gap and edges are those of the whole thin slab at its k-points, surface states and underside included, so they aren't the material's own. Where a molecule has no bound empty level, its LUMO is a state of its box. The dipole is the whole cell's, and is positive where its positive end is on top. Numbers differ from state to state. Positions are those of the reacting atom, its ligands and their bonded neighbours, or of the atoms around a vacancy, with the vacuum along +z.", "each": [{"state": "the starting surface", "formula": "Cd₃₆F₇₂", "bonded_neighbours_Å": {"Cd30": "F82 2.32, F85 2.32, F83 2.33, F94 2.33, F49 2.33, F80 2.33, F92 2.33"}, "bonds_that_tie_it_to_the_surface_Å": {"Cd30": [2.32, 2.32, 2.33, 2.33, 2.33, 2.33, 2.33]}, "bader_charges_e": {"Cd30": 1.53}, "gap_eV": {"r²SCAN+rVV10": 3.99, "HSE06-D3(BJ)": 5.39}, "band_edges_from_the_vacuum_eV": {"r²SCAN+rVV10": {"highest_filled": -8.62, "lowest_empty": -4.63}, "HSE06-D3(BJ)": {"highest_filled": -9.58, "lowest_empty": -4.19}}, "dipole_e_Å": 0.01, "positions_Å": "Cd30 3.29 5.69 13.00; F49 1.09 5.69 12.21; F80 3.29 5.69 10.67; F82 4.38 3.79 12.22; F83 4.38 7.59 12.22; F85 2.19 7.59 13.78; F92 2.18 3.79 13.78; F94 5.47 5.69 13.78"}, {"state": "the surface with 1 NMe₂ on its Cd atom and 1 F fewer", "formula": "Cd₃₆C₂H₆NF₇₁", "other_starts_relaxed_by_dft_lie_higher_by_eV": [0.0, 0.0, 0.0], "bonded_neighbours_Å": {"Cd30": "N108 2.28, F49 2.32, F83 2.38, F80 2.39, F85 2.40, F82 2.41, F92 2.42"}, "bonds_that_tie_it_to_the_surface_Å": {"Cd30": [2.32, 2.38, 2.39, 2.4, 2.41, 2.42]}, "ligands'_bonds_to_metal_atoms_Å": ["NMe₂: N108–Cd30 2.28, N108–Cd31 2.31"], "rise_from_its_starting_place_Å": 0.13, "bader_charges_e": {"Cd30": 1.41, "N108": -1.09, "sum over the ligands": -0.44}, "gap_eV": {"r²SCAN+rVV10": 1.5, "HSE06-D3(BJ)": 2.53}, "band_edges_from_the_vacuum_eV": {"r²SCAN+rVV10": {"highest_filled": -5.85, "lowest_empty": -4.35}, "HSE06-D3(BJ)": {"highest_filled": -6.45, "lowest_empty": -3.93}}, "dipole_e_Å": 0.22, "positions_Å": "Cd30 3.31 5.79 13.12; Cd31 6.46 7.58 13.10; F49 1.15 5.70 12.29; F80 3.30 5.67 10.73; F82 4.53 3.87 12.32; F83 4.30 7.72 12.15; F85 2.08 7.73 13.82; F92 2.21 3.73 13.79; N108 5.08 6.31 14.46; C109 4.66 7.23 15.53; C110 5.68 5.15 15.12; H111 4.21 8.13 15.12; H112 5.51 7.54 16.15; H113 3.92 6.76 16.19; H114 5.20 4.93 16.08; H115 6.76 5.26 15.32; H116 5.51 4.22 14.55"}, {"state": "HNMe₂", "formula": "C₂H₇N", "bonded_neighbours_Å": {"H1": "N2 1.01"}, "bader_charges_e": {"H1": 0.34, "N2": -1.03}}, {"state": "HF", "formula": "HF", "bonded_neighbours_Å": {"H1": "F2 0.92"}, "bader_charges_e": {"H1": 0.72, "F2": -0.72}}, {"state": "the surface without its Cd atom and 2 F", "formula": "Cd₃₅F₇₀", "other_starts_relaxed_by_dft_lie_higher_by_eV": [0.18, 0.27], "bonded_neighbours_Å": {"F79": "Cd29 2.22, Cd6 2.25, Cd28 2.25", "F82": "Cd30 2.22, Cd7 2.22, Cd29 2.38", "F48": "Cd24 2.19, Cd23 2.25, Cd6 2.33", "F81": "Cd34 2.19, Cd32 2.25, Cd28 2.33", "F90": "Cd32 2.18, Cd23 2.18", "Cd23": "F90 2.18, F48 2.25, F88 2.33, F73 2.34, F49 2.37, F78 2.39", "Cd32": "F90 2.18, F81 2.25, F93 2.33, F83 2.34, F80 2.37, F78 2.39", "Cd7": "F82 2.22, F44 2.24, F71 2.24, F86 2.27, F45 2.28, F91 2.31"}, "gap_eV": {"r²SCAN+rVV10": 3.49, "HSE06-D3(BJ)": 4.94}, "dipole_e_Å": 0.08, "positions_Å": "Cd7 3.45 9.62 12.95; Cd23 0.04 3.79 13.03; Cd32 3.27 1.93 13.03; F48 0.89 5.75 12.31; F79 3.29 5.69 10.60; F81 4.53 3.65 12.31; F82 4.47 7.74 12.34; F90 1.91 3.31 14.03"}, {"state": "CdF(NMe₂)", "formula": "CdC₂H₆NF", "bonded_neighbours_Å": {"Cd1": "F2 1.93, N3 2.01"}, "bader_charges_e": {"Cd1": 1.12, "F2": -0.7, "N3": -1.1}, "homo_lumo_gap_eV": {"r²SCAN+rVV10": 3.16, "HSE06-D3(BJ)": 4.01}, "positions_Å": "Cd1 8.01 8.86 7.86; F2 6.27 9.63 7.49; N3 9.75 8.08 8.46; C4 10.94 8.90 8.32; C5 10.03 6.70 8.07; H6 10.74 9.93 8.63; H7 11.34 8.93 7.29; H8 11.73 8.51 8.97; H9 9.14 6.08 8.20; H10 10.82 6.30 8.72; H11 10.38 6.60 7.03"}, {"state": "CdF₂", "formula": "CdF₂", "bonded_neighbours_Å": {"Cd1": "F3 1.92, F2 1.92"}, "bader_charges_e": {"Cd1": 1.34, "F3": -0.67}}, {"state": "Ga(NMe₂)₃", "formula": "GaC₆H₁₈N₃", "bonded_neighbours_Å": {"Ga1": "N11 1.81, N20 1.81, N2 1.81"}, "bader_charges_e": {"Ga1": 1.65, "N20": -1.27}}, {"state": "GaF(NMe₂)₂", "formula": "GaC₄H₁₂N₂F", "bonded_neighbours_Å": {"Ga1": "F2 1.76, N3 1.79, N12 1.79"}, "bader_charges_e": {"Ga1": 1.75, "F2": -0.75, "N12": -1.28}}]}, "run_times": ["r²SCAN+rVV10 relaxation in our DFT code, with the learned potential PET-MAD choosing the steps, 11 runs (105 to 116 atoms): 30 to 285 s each on 16 vCPUs (AMD EPYC, Intel Xeon).", "r²SCAN+rVV10 single point in our DFT code, with a search for lower electronic states, 11 runs (105 to 116 atoms): 50 to 191 s each on 16 vCPUs (AMD EPYC, Intel Xeon, Intel Xeon 6975P-C).", "search for low forms with the learned potential PET-MAD and D3(BJ), 5 runs (105 to 116 atoms): 1,926 to 3,679 s each on 16 vCPUs (AMD EPYC, Intel Xeon).", "search for low forms with the learned potential PET-MAD and D3(BJ) (108 atoms): 2,340 s on 32 vCPUs (AMD EPYC).", "rev-vdW-DF2 single point in our DFT code, with a search for lower electronic states, 4 runs (105 to 116 atoms): 38 to 445 s each on 16 vCPUs (AMD EPYC, Intel Xeon).", "RPBE single point in our DFT code, with a search for lower electronic states, 4 runs (105 to 116 atoms): 29 to 47 s each on 16 vCPUs (AMD EPYC).", "HSE06-D3(BJ) single point in our DFT code, with a search for lower electronic states, 3 runs (105 to 108 atoms): 15 to 16 s each on one H200.", "ωB97M-V single point in our DFT code, with a search for lower electronic states, 3 runs (105 to 108 atoms): 32 to 40 s each on one H200.", "HSE06-D3(BJ) single point in our DFT code, with a search for lower electronic states (116 atoms): 18 s on one H100.", "ωB97M-V single point in our DFT code, with a search for lower electronic states (116 atoms): 47 s on one H100.", "search for a molecule's low forms with the learned potential OrbMol-v2, 6 runs (2 to 28 atoms): 15 to 105 s each on 8 vCPUs (AMD EPYC, Intel Xeon).", "r²SCAN+rVV10 relaxation of a molecule in our DFT code, with the learned potential OrbMol-v2 choosing the steps, 6 runs (2 to 28 atoms): 12 to 47 s each on 16 vCPUs (AMD EPYC, Intel Xeon).", "r²SCAN+rVV10 single point of a molecule in our DFT code, with a search for lower electronic states, 4 runs (2 to 11 atoms): 32 to 62 s each on 8 vCPUs (AMD EPYC).", "rev-vdW-DF2 single point of a molecule in our DFT code, with a search for lower electronic states, 4 runs (2 to 11 atoms): 18 to 55 s each on 8 vCPUs (AMD EPYC, Intel Xeon).", "RPBE single point of a molecule in our DFT code, with a search for lower electronic states, 4 runs (2 to 11 atoms): 9 to 33 s each on 8 vCPUs (AMD EPYC, Intel Xeon).", "HSE06-D3(BJ) single point of a molecule in our DFT code, with a search for lower electronic states, 3 runs (2 to 10 atoms): 19 to 29 s each on 8 vCPUs (AMD EPYC).", "ωB97M-V single point of a molecule in our DFT code, with a search for lower electronic states, 3 runs (2 to 10 atoms): 61 to 83 s each on 8 vCPUs (AMD EPYC).", "HSE06-D3(BJ) single point of a molecule in our DFT code, with a search for lower electronic states (11 atoms): 14 s on one H100.", "ωB97M-V single point of a molecule in our DFT code, with a search for lower electronic states (11 atoms): 19 s on one H100.", "r²SCAN+rVV10 single point of a molecule in our DFT code, with a search for lower electronic states, 2 runs (20 to 28 atoms): 36 to 44 s each on 16 vCPUs (AMD EPYC).", "rev-vdW-DF2 single point of a molecule in our DFT code, with a search for lower electronic states, 2 runs (20 to 28 atoms): 24 s each on 16 vCPUs (AMD EPYC).", "RPBE single point of a molecule in our DFT code, with a search for lower electronic states, 2 runs (20 to 28 atoms): 15 to 16 s each on 16 vCPUs (AMD EPYC).", "HSE06-D3(BJ) single point of a molecule in our DFT code, with a search for lower electronic states, 2 runs (20 to 28 atoms): 13 to 15 s each on one H200.", "ωB97M-V single point of a molecule in our DFT code, with a search for lower electronic states, 2 runs (20 to 28 atoms): 17 to 29 s each on one H200.", "r²SCAN+rVV10 single point of the bulk crystal in our DFT code, with a search for lower electronic states (3 atoms): 3 s on 16 vCPUs (AMD EPYC).", "rev-vdW-DF2 single point of the bulk crystal in our DFT code, with a search for lower electronic states (3 atoms): 5 s on 16 vCPUs (AMD EPYC).", "RPBE single point of the bulk crystal in our DFT code, with a search for lower electronic states (3 atoms): 4 s on 16 vCPUs (AMD EPYC).", "HSE06-D3(BJ) single point of the bulk crystal in our DFT code, with a search for lower electronic states (3 atoms): 40 s on 16 vCPUs (AMD EPYC).", "ωB97M-V single point of the bulk crystal in our DFT code, with a search for lower electronic states (3 atoms): 17 s on one H200."]}